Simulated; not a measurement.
{"formula": "FeNi4Cu3", "space_group": "I4/mmm", "property": "electric field gradients and quadrupole couplings", "method": {"name": "r²SCAN", "program": "our DFT code", "known_error": "In our tests on 74 crystals, none a known magnet or with a U, 83 quadrupole couplings lay typically 10% from the measured ones, but small ones can be far off, and in four salts with nearly degenerate d orbitals Fe's Mössbauer splittings were mostly 1.6 to 3 times too large."}, "notes": ["The gradients are for atoms at rest. Vzz is the tensor's principal value of largest size. A coupling is the size of eQVzz/h, for the isotope's tabulated quadrupole moment Q (Stone, IAEA, INDC(NDS)-0833, 2021). A site's number counts its element's sites in the structure's order.", "The gradient at Ni is less sure than the known error says. In our repeats of gradients over 0.3 × 10²¹ V/m² that passed our other checks, our DFT code's and VASP's sizes differed by over a quarter at 17 of 48 sites of Ni and 12 of 44 of Ir, against 4% of all others.", "The gradients are those of the magnetic state, whose order, uneven filling of the orbitals or slight distortion can give a site a gradient or an asymmetry that the structure's symmetry forbids. Where it makes a site's atoms differ, the largest is given. An NQR line leaves out the hyperfine field of that order, which would split it.", "The remaining notes are on the crystal's structure and ground state.", "r²SCAN puts the magnetic metals Cr, Fe and Co too low in energy beside many of their compounds, so one that has been made can seem unstable, most of all where that element is among its competing phases.", "r²SCAN can give a metal moments that are too large, or that the real one lacks, and can choose the wrong order."], "caution": "Some of these results are doubtful; see the notes after them.", "values": {"sites": {"Fe": {"Vzz_1e21_V_per_m2": -2.31, "asymmetry": 0.0}, "Ni": {"Vzz_1e21_V_per_m2": -0.68, "asymmetry": 0.59, "isotope": "61Ni", "quadrupole_coupling_size_MHz": 2.68, "highest_NQR_line_MHz": 1.41}, "Cu1": {"Vzz_1e21_V_per_m2": -1.15, "asymmetry": 0.0, "Vzz_axis": "along c", "isotope": "63Cu", "quadrupole_coupling_size_MHz": 6.12, "highest_NQR_line_MHz": 3.06}, "Cu2": {"Vzz_1e21_V_per_m2": -0.18, "asymmetry": 0.0, "Vzz_axis": "along c", "isotope": "63Cu", "quadrupole_coupling_size_MHz": 0.952, "highest_NQR_line_MHz": 0.476}}}, "structure": {"cell": {"a": 3.595, "c": 13.615}, "sites": [["Fe", "2a", 0, 0, 0], ["Ni", "8g", 0, 0.5, 0.1236], ["Cu", "2b", 0, 0, 0.5], ["Cu", "4e", 0, 0, 0.2506]], "relaxed_in": "r²SCAN", "starting_structure": "a calculated one from the Alexandria database"}, "ground_state": {"method": "r²SCAN", "program": "our DFT code", "energy_above_hull_meV_per_atom": 81, "magnetic_order": "ferromagnetic", "kind_of_order_is_decided_in_this_method": false}, "notes_on_the_results": {"notes": ["At Cu2, a coarser mesh of k-points changes the gradient by 10%.", "By Löwdin's projections, Cu1's d orbitals hold 9.72 electrons, and dxy + dx²−y² − (dxz + dyz)/2 − dz² is −0.01, with z along the axis of Vzz; Cu2's d orbitals hold 9.76 electrons, and dxy + dx²−y² − (dxz + dyz)/2 − dz² is +0.01, with z along the axis of Vzz. These counts move charge from anions to cations, so they compare only between sites with like neighbours, and to about 0.03 electron. A positive imbalance makes Vzz more positive, but uneven p orbitals, which aren't counted, often outweigh it.", "At Fe and Ni, a coarser mesh of k-points may change the gradient by up to a quarter, or by 0.04 × 10²¹ V/m² where it is small.", "The remaining notes are on the crystal's structure and ground state.", "The magnetic order is undecided, since the lowest states are too close to rank with confidence."]}, "run_times": {"this_property": ["Our DFT code, r²SCAN single point with electric field gradients, 2 runs (8 atoms, spin-polarised): 54 s (2,352 k-points) and 85 s (4,608 k-points) on 16 vCPUs.", "Our DFT code, r²SCAN single point (8 atoms, 1,024 k-points, spin-polarised): 94 s on 4 vCPUs (AMD EPYC).", "Together these used 43 vCPU-minutes."]}}